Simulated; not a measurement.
{"formula": "C9H5AsS2", "space_group": "P2_1/c", "property": "refractive index and optical absorption", "method": {"name": "r²SCAN+rVV10 by independent particles, moved to HSE06's gap, without excitons, local fields, phonons or spin–orbit coupling", "program": "dft", "known_error": "In our tests on three crystals of molecules or rare-gas atoms the refractive index was 6 to 9% too high, partly because their relaxed cells are denser than the measured ones."}, "notes": ["Local fields, which are strong in a molecule or a molecular ion, would lower the index most along its bonds, and can halve the birefringence.", "The onsets rest on HSE06's gap, which is too narrow in such crystals, and leave out excitons, which lower a real edge and so take back much of that error, or reverse it. In our two tests, that gap lay 0.3 and 0.4 eV above the measured edge of absorption.", "Coordinates of k are in the reciprocal axes of the conventional cell."], "caution": "The crystal's structure or ground state is in some doubt; see the notes after the results.", "values": {"refractive_index_at_long_wavelengths": 2.15, "electronic_permittivity": 4.63, "refractive_index_at_589_nm": 2.45, "refractive_index_at_589_nm_by_polarisation": {"at 14° from c": 1.97, "along b": 2.63, "at 42° from a": 2.68}, "birefringence_at_long_wavelengths": 0.614, "birefringence_at_589_nm": 0.707, "abbe_number": null, "onset_of_direct_absorption_at_1_per_μm_eV": 2.31, "onset_above_band_gap_eV": 0.05, "onset_of_direct_absorption_at_10_per_μm_eV": 2.34, "direct_absorption_at_589_nm_per_μm": 0, "efficiency_of_an_ideal_solar_cell_0.5_μm_thick_by_direct_absorption_percent": 15.7}, "structure": {"cell": {"a": 10.377, "b": 6.127, "c": 15.244, "beta": 118.55}, "sites": [["C", "4e", 0.0232, 0.1495, 0.1856], ["C", "4e", 0.087, 0.1532, 0.9368], ["C", "4e", 0.0959, 0.5497, 0.3945], ["C", "4e", 0.1651, 0.0644, 0.2314], ["C", "4e", 0.2029, 0.6365, 0.7028], ["C", "4e", 0.2417, 0.6391, 0.4446], ["C", "4e", 0.2907, 0.1677, 0.3112], ["C", "4e", 0.3377, 0.5113, 0.5202], ["C", "4e", 0.4162, 0.0523, 0.341], ["H", "4e", 0.0045, 0.1966, 0.713], ["H", "4e", 0.2702, 0.7066, 0.9235], ["H", "4e", 0.2848, 0.177, 0.8431], ["H", "4e", 0.4531, 0.5379, 0.5699], ["H", "4e", 0.4744, 0.5921, 0.1015], ["As", "4e", 0.0793, 0.6737, 0.1029], ["S", "4e", 0.2567, 0.2217, 0.035], ["S", "4e", 0.3887, 0.6861, 0.7738]], "relaxed_in": "r²SCAN+rVV10", "starting_structure": "a measured one from the Crystallography Open Database"}, "ground_state": {"method": "r²SCAN+rVV10", "program": "dft", "energy_above_hull_meV_per_atom": 274, "magnetic_order": "none"}, "notes_on_the_results": {"notes": ["Every transition is moved up by 0.51 eV, which makes the least direct gap 2.31 eV, as in HSE06. The band gap in HSE06 is 2.26 eV, and without phonons nothing is absorbed between the two.", "The transition across r²SCAN+rVV10's least direct gap, at a point near k = (0, 0.43, 0), is weak: its Kane energy 2|p|²/m is 0.45 eV, as a mean over polarisations. The first transition at that point whose mean Kane energy is 1 eV or more lies 1.26 eV higher. But absorption is strong just above that gap, so the transition across the least direct gap doesn't describe the edge.", "The polarisations' onsets lie close together: their spread, from where one reaches 1 per μm to where all do, is 0.06 eV.", "Up to 9 eV, the mean ε₂, smoothed by 0.1 eV, has 5 peaks, of which the lowest in energy and the most prominent are 2.8 at 2.5 eV, 7.7 at 4.0 eV, 3.4 at 5.6 eV and 3.4 at 8.3 eV.", "The mean index doesn't rise from 656 nm to 486, where it is 2.34 and 2.27, so it has no Abbe number.", "Sunlight (AM1.5G) offers 9.5 mA/cm² above the band gap of 2.26 eV, of which a film 500 nm thick on a mirror, with no reflection at its front, absorbs 8.7. With only the radiative loss of a perfect absorber with that gap, a film's efficiency would be 15.7%.", "The remaining notes are on the crystal's structure and ground state.", "In our tests on crystals of molecules, so narrow a gap in r²SCAN+rVV10 was typically 25 to 40% narrower than HSE06's, which may itself be too narrow."]}, "run_times": {"this_property": ["HSE06 single point with band energies (68 atoms, 12 k-points, bands at 9 k-points): 48 s on 32 vCPUs (Intel Xeon).", "r²SCAN+rVV10 single point with independent-particle optics (68 atoms, 24 k-points, 12-point k-mesh for the optics, 324 bands, k·p interpolation between the k-points): 96 s on 16 vCPUs (Intel Xeon).", "r²SCAN+rVV10 single point with independent-particle optics (68 atoms, 24 k-points, 1 k-point for the optics, 93 empty bands): 60 s on 16 vCPUs (Intel Xeon).", "Together these used 67 vCPU-minutes."]}}